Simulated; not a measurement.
{"formula": "Ca2MnNi4As3", "space_group": "P-4m2", "property": "Bader charges", "method": {"name": "r²SCAN, with Bader's analysis of the density", "program": "our DFT code", "known_error": "In our tests on over 100 crystals, our DFT code's and VASP's mean charges of an element differed by 0.01 e in the median, and by about 0.3 e at most, in perchlorates, where our DFT code's match a calculation with all the electrons."}, "notes": ["Sites are numbered by element in the order of the structure's list, and are given only where an element's atoms differ by 0.05 e or more.", "A Bader charge is not an oxidation state: in a salt it's usually smaller, and in an alloy it also counts how the atoms share the space.", "Our own script averages the atoms' charges, and gives any maximum of the density on a bond between two like atoms of a non-metal or metalloid to those atoms.", "Electrons between the atoms, as in an electride, count as an atom's unless the density has a maximum there.", "The remaining notes are on the crystal's structure and ground state.", "r²SCAN can give a metal moments that are too large, or that the real one lacks, and can choose the wrong order."], "values": {"mean_charges_e": {"Ca": 1.39, "Mn": 0.57, "Ni": -0.27, "As": -0.76}, "charges_of_unlike_sites_e": {"Ni1": -0.05, "Ni2": -0.04, "Ni3": -0.5}, "mean_basin_volumes_Å3": {"Ca": 12.8, "Mn": 13.6, "Ni": 14.5, "As": 20.7}}, "structure": {"cell": {"a": 4.033, "c": 9.805}, "sites": [["Ca", "2g", 0, 0.5, 0.2575], ["Mn", "1a", 0, 0, 0], ["Ni", "1c", 0.5, 0.5, 0.5], ["Ni", "1d", 0, 0, 0.5], ["Ni", "2g", 0, 0.5, 0.8682], ["As", "1b", 0.5, 0.5, 0], ["As", "2g", 0, 0.5, 0.631]], "relaxed_in": "r²SCAN", "starting_structure": "a calculated one from the Alexandria database"}, "ground_state": {"method": "r²SCAN", "program": "our DFT code", "energy_above_hull_meV_per_atom": 57, "magnetic_order": "antiferromagnetic"}, "run_times": {"this_property": ["Our DFT code, r²SCAN single point with Bader charges (20 atoms, 294 k-points, spin-polarised): 1.7 min on 16 vCPUs (AMD EPYC)."]}}